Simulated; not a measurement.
{"formula": "C14H14Cl2HgN2O", "space_group": "P-1", "property": "orbital make-up of the electronic states", "method": {"name": "r²SCAN+rVV10, with Löwdin's projections of the states", "program": "our DFT code", "known_error": "In our tests on 61 crystals, our DFT code and VASP agreed within 0.05 eV on a centre and 1 point on a share nine times in ten, but another choice of orbitals often changes a share by 10 to 60% of itself, and typically moves a centre by 0.1 eV, or by 0.3 for an early metal's d and 0.7 for a metal's p."}, "notes": ["Our DFT code projects the states on free atoms' orbitals, made orthogonal by Löwdin's method, and our own script averages over energy, so counts and shares are approximate.", "A shell's centre is the mean energy of the middle 80% of its filled states, over all its element's atoms, and its marks are the means around their 10% and 90% points. Its count includes its share of the bonds, so a formally empty shell has one too.", "What a shell has below the lowest energy that is counted, as in the 2s bands of N, O and F, is left out, so its count can be short.", "Energies are from the valence-band top, and states are counted down to −12 eV, or −17 for Hg 5d. A shell may have gaps between its marks, so its centre is a mean and needn't be a level. Weight in a distant band can pull a mark far out, and the centre too.", "The shares of the highest filled and the lowest empty state are means over any states that are degenerate with them. Those within 0.3 eV can differ, since a flatter band nearby can outweigh that state.", "The rest of the states lies in shells that aren't named, such as most elements' outer s, or in no orbital, as between the atoms. Most metals' empty p shells aren't projected on, so their neighbours' counts and shares take in part of that weight.", "These states are calculated without spin–orbit coupling, which would split Hg 5d.", "The remaining notes are on the crystal's structure and ground state.", "In a crystal of molecules, the gap in r²SCAN+rVV10 was typically 35 to 45% narrower than by G₀W₀ in our tests."], "structure": {"cell": {"a": 7.738, "b": 9.221, "c": 10.396, "alpha": 95.19, "beta": 95.43, "gamma": 95.19}, "sites": [["N", "2i", 0.2284, 0.3839, 0.1842], ["N", "2i", 0.2494, 0.5381, 0.9735], ["H", "2i", 0.0398, 0.222, 0.4803], ["H", "2i", 0.0723, 0.4007, 0.564], ["H", "2i", 0.156, 0.9681, 0.8134], ["H", "2i", 0.1504, 0.7991, 0.9843], ["H", "2i", 0.2494, 0.8652, 0.4765], ["H", "2i", 0.1703, 0.0013, 0.5836], ["H", "2i", 0.2541, 0.2965, 0.5492], ["H", "2i", 0.2413, 0.1068, 0.372], ["H", "2i", 0.3533, 0.3576, 0.8835], ["H", "2i", 0.349, -0.0102, 0.1771], ["H", "2i", 0.3772, 0.1321, 0.9816], ["H", "2i", 0.3608, 0.6459, 0.5631], ["H", "2i", 0.3596, 0.4775, 0.7327], ["H", "2i", 0.3949, 0.9881, 0.5845], ["Hg", "2i", 0.1781, 0.6179, 0.1898], ["C", "2i", 0.1294, 0.321, 0.502], ["C", "2i", 0.1988, 0.7663, 0.8924], ["C", "2i", 0.2019, 0.861, 0.7962], ["C", "2i", 0.2124, 0.3107, 0.2875], ["C", "2i", 0.2556, 0.6273, 0.8717], ["C", "2i", 0.2544, 0.1661, 0.2879], ["C", "2i", 0.2608, 0.8199, 0.6766], ["C", "2i", 0.2676, 0.9233, 0.5738], ["C", "2i", 0.2862, 0.3217, 0.0767], ["C", "2i", 0.2995, 0.4089, 0.9674], ["C", "2i", 0.3142, 0.1012, 0.1774], ["C", "2i", 0.3308, 0.1789, 0.0698], ["C", "2i", 0.3144, 0.5845, 0.7516], ["C", "2i", 0.3159, 0.6799, 0.6562], ["O", "2i", 0.1545, 0.3894, 0.3852], ["Cl", "2i", 0.0218, 0.2058, 0.7722], ["Cl", "2i", 0.4704, 0.7557, 0.2834]], "relaxed_in": "r²SCAN+rVV10", "starting_structure": "a measured one from the Crystallography Open Database"}, "values": {"filled_shells": {"N 2p": {"electrons_per_atom": 3.6, "centre_eV": -4.8, "lower_mark_eV": -9.7, "upper_mark_eV": -1.2}, "H 1s": {"electrons_per_atom": 0.7, "centre_eV": -5.59, "lower_mark_eV": -9.9, "upper_mark_eV": -2.9}, "Hg 5d": {"electrons_per_atom": 9.9, "centre_eV": -5.71, "lower_mark_eV": -6.6, "upper_mark_eV": -3.6}, "C 2p": {"electrons_per_atom": 2.8, "centre_eV": -5.02, "lower_mark_eV": -9.4, "upper_mark_eV": -1.3}, "O 2p": {"electrons_per_atom": 4.1, "centre_eV": -4.96, "lower_mark_eV": -8.2, "upper_mark_eV": -1.5}, "Cl 3p": {"electrons_per_atom": 5.6, "centre_eV": -1.53, "lower_mark_eV": -3.9, "upper_mark_eV": -0.8}}, "shares_within_0.3_eV_of_the_valence_band_top_percent": {"C 2p": 84, "N 2p": 7, "O 2p": 3, "H 1s": 3, "Cl 3p": 2, "the rest": 1}, "shares_within_0.3_eV_of_the_conduction_band_bottom_percent": {"C 2p": 68, "N 2p": 26, "Cl 3p": 1, "H 1s": 1, "the rest": 3}, "shares_of_the_highest_filled_state_percent": {"C 2p": 85, "N 2p": 7, "H 1s": 3, "O 2p": 3, "Cl 3p": 2, "the rest": 1}, "shares_of_the_lowest_empty_state_percent": {"C 2p": 70, "N 2p": 24, "H 1s": 1, "Cl 3p": 1, "the rest": 4}}, "ground_state": {"method": "r²SCAN+rVV10", "program": "our DFT code", "energy_above_hull_meV_per_atom": 236, "magnetic_order": "none"}, "notes_on_the_results": {"notes": ["The remaining notes are on the crystal's structure and ground state.", "Its volume ends 7% smaller than in the measured structure from which it began. The calculation leaves out thermal and zero-point expansion."]}, "run_times": {"this_property": ["Our DFT code, r²SCAN+rVV10 single point with density of states (68 atoms, 36 k-points, 288-point k-mesh for the density of states): 3.0 min on 16 vCPUs (AMD EPYC)."]}}